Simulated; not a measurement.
{"formula": "InCr2VO6", "space_group": "R3", "property": "relaxed structure and formation energy", "method": {"name": "r²SCAN+U (U = 1 eV on Cr and 1 eV on V)", "program": "dft", "known_error": "On oxides and halides with a U in our tests, it missed measured formation enthalpies by 0.03 eV per atom and volumes by 1% on average. Its competing phases and elements may have used any of our builds. Put on one zero, their energies agreed within 0.13 meV per atom in nine of ten, but about one magnetic run in fifty ended in another state."}, "notes": ["A learned potential took the relaxation's first steps, and DFT finished it. No distortion of lower symmetry was looked for, except any that an order of spins or orbitals brings, so the crystal may be unstable against one.", "The hull is built from a list of measured and predicted phases of these elements, in the same method. Most of those were relaxed by a learned potential and then loosely by DFT, which in a few left the potential's cell as it was.", "The energies of the metals with a U, and of O₂, F₂ and Cl₂, each have a shift that is fitted to measured formation enthalpies.", "A label such as Cr1 counts that element's sites, in the structure's order.", "The formation energy is relative to tetragonal In, Cr's fitted energy, V's fitted energy and O₂'s fitted energy.", "Our list of phases has no other structure of this formula, so none was compared.", "Its gap is called direct or indirect in the zone of the magnetic cell, which is twice as large as the crystal's primitive cell and folds its bands.", "In our tests on oxides, the gap in r²SCAN with a U missed measured ones by 0.5 eV on average, and was about as often too wide as too narrow.", "r²SCAN+U can choose the wrong magnetic order, or give one to a crystal that really has none."], "caution": "Some of these results are doubtful; see the notes after them.", "structure": {"cell": {"a": 5.143, "c": 13.78}, "sites": [["In", "3a", 0, 0, 0], ["Cr", "3a", 0, 0, 0.2084], ["Cr", "3a", 0, 0, 0.7143], ["V", "3a", 0, 0, 0.5104], ["O", "9b", 0.0306, 0.3488, 0.7843], ["O", "9b", 0.0584, 0.6983, 0.2796]], "relaxed_in": "r²SCAN+U (U = 1 eV on Cr and 1 eV on V)", "before_relaxation": {"source": "a calculated one from the Alexandria database", "space_group": "R3", "cell": {"a": 5.236, "c": 13.995}, "sites": [["In", "3a", 0, 0, 0], ["Cr", "3a", 0, 0, 0.2086], ["Cr", "3a", 0, 0, 0.7146], ["V", "3a", 0, 0, 0.5106], ["O", "9b", 0.0304, 0.3521, 0.7833], ["O", "9b", 0.0575, 0.696, 0.279]]}}, "values": {"formation_energy_eV_per_atom": -2.261, "energy_above_hull_meV_per_atom": 40, "band_gap_eV": 1.7, "gap_is_direct": false, "least_direct_gap_eV": 1.72, "density_g_per_cm3": 5.77, "volume_Å3_per_atom": 10.52, "magnetic_order": "antiferromagnetic", "kind_of_order_is_decided_in_this_method": true, "net_moment_μB_per_formula_unit": 0.0, "dimensions_of_bonding": 3, "is_polar": true, "nearest_neighbours_Å": {"Cr–O": 1.97, "V–O": 2.01, "In–O": 2.09}, "neighbours": {"In": "6 O (3 at 2.09 and 3 at 2.28 Å) [InO₆ octahedron, angles 75 to 108°]", "Cr1": "6 O (3 at 1.98 and 3 at 2.03 Å) [CrO₆ octahedron, angles 84 to 98°]", "Cr2": "6 O (3 at 1.97 and 3 at 2.05 Å) [CrO₆ octahedron, angles 79 to 98°]", "V": "6 O (3 at 2.01 and 3 at 2.06 Å) [VO₆ octahedron, angles 78 to 104°]", "O1": "2 Cr at 1.97 and 2.03 Å, 1 V at 2.01 Å and 1 In at 2.28 Å", "O2": "2 Cr at 1.98 and 2.05 Å, 1 V at 2.06 Å and 1 In at 2.09 Å"}, "shortest_distances_of_other_pairs_Å": {"Cr–V": 2.81, "In–Cr": 2.87, "In–V": 3.67, "Cr–Cr": 3.7}, "lowest_mixture_of_other_formulas": [{"formula": "Cr2O3", "space_group": "R-3c", "share_of_atoms": 0.5, "formation_energy_eV_per_atom": -2.375, "structure_is_from": "the Materials Project"}, {"formula": "In2O3", "space_group": "Ia-3", "share_of_atoms": 0.25, "formation_energy_eV_per_atom": -1.94, "structure_is_from": "the Materials Project"}, {"formula": "V2O3", "space_group": "C2/c", "share_of_atoms": 0.25, "formation_energy_eV_per_atom": -2.517, "structure_is_from": "the Materials Project"}], "energy_above_that_mixture_meV_per_atom": 40}, "notes_on_the_results": {"notes": ["Through its 6 O, In shares a face with 1 Cr, edges with 3 Cr, and corners with 3 Cr and 6 V. Through its 6 O, Cr1 shares a face with 1 In, edges with 3 V, and corners with 3 In and 6 Cr (Cr–O–Cr 136 to 141°). Through its 6 O, Cr2 shares a face with 1 V, edges with 3 In, and corners with 6 Cr (Cr–O–Cr 136 to 141°) and 3 V. Through its 6 O, V shares a face with 1 Cr, edges with 3 Cr, and corners with 6 In and 3 Cr.", "Occupations of the d shells' natural orbitals, out of 1 for each spin, with U = 1 eV on Cr and 1 eV on V: Cr1, majority 0.98 × 3, 0.30 × 2 and minority 0.24 × 2, 0.10, 0.09 × 2; Cr2, majority 0.98 × 3, 0.31 × 2 and minority 0.23 × 2, 0.09, 0.08 × 2; V, majority 0.98 × 2, 0.25 × 2, 0.14 and minority 0.21 × 2, 0.09, 0.07 × 2.", "The electrons with a U may settle in several states, and this is the lowest that a search found in this cell."]}, "run_times": {"relaxation_and_ground_state": ["The learned potential PET-OMat, first guess at the structure, which DFT may not use (10 atoms): 8 s on 4 vCPUs (Intel Xeon).", "r²SCAN+U single point, 18 runs: from 6 s (10 atoms, 98 k-points, light settings) to 31 s (10 atoms, 392 k-points, spin-polarised) on 4 vCPUs (AMD EPYC), summing to 3.7 min.", "r²SCAN+U single point, 9 runs (20 atoms, spin-polarised): from 10 s (54 k-points, light settings) to 22 s (64 k-points, light settings) on 16 vCPUs (AMD EPYC), summing to 2.4 min.", "r²SCAN+U search for the lowest filling of the orbitals, 2 runs (spin-polarised, light settings): 8 s (20 atoms, 16 k-points) and 39 s (10 atoms, 3×3×3 k-mesh) on 4 vCPUs (AMD EPYC).", "r²SCAN+U relaxation, 3 runs (spin-polarised, 5 steps): from 10 s (10 atoms, 98 k-points) to 12 s (20 atoms, 49 k-points) on 16 vCPUs (AMD EPYC), summing to 34 s.", "r²SCAN+U single point with band energies, 2 runs (20 atoms, 196 k-points, spin-polarised): 18 s (bands at 11 k-points) and 23 s (bands at 47 k-points) on 16 vCPUs (AMD EPYC).", "Together these used 76 vCPU-minutes."]}}